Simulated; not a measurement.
{"property": "adsorption energy", "adsorbate": "benzotriazole", "adsorbate_name": "benzotriazole", "adsorbate_formula": "C6H5N3", "surface": "bare Cu(111)", "series": ["Adsorption of aromatic rings on bare Cu(111), changing the ring", "Adsorption of benzotriazole on the close-packed faces of bare metals, changing the metal", "Adsorption of benzotriazole on the metals, nitrides and oxides that meet in selective deposition, changing the surface"], "definition": "The energy of the slab with one adsorbate, less those of the relaxed clean slab and the free adsorbate, so that a negative one means binding. It has no zero-point, thermal or spin–orbit term.", "method": "Plane-wave PAW DFT, with a dipole correction and Gaussian smearing of 0.2 eV, extrapolated to none. r²SCAN+rVV10 relaxed the slabs at a cutoff of 570 eV with a shifted 2×2 mesh, and their energies are single points with a shifted 4×4 mesh. rev-vdW-DF2 and vdW-DF2 each relaxed the lowest structure and its references again, with no search of its own (so a looser form may be lower in it) and with the slab scaled to its own lattice, at 510 eV (570 for vdW-DF2). The free adsorbate is in a box, at Γ with 0.01 eV of smearing, relaxed from a conformer that the learned potential OrbMol chose. The DFT code's cutoffs are the middle of a smooth edge, and its single points have its search for lower electronic states. The slab's runs have no spin.", "slab": "The slab was cut from the bulk crystal, with 4 atomic layers. The lowest 2 are held at the bulk's places. Its cell has 64 Cu, and one adsorbate on one side, which is 1.14 per nm².", "search": "The learned potential PET-MAD with D3 and another learned potential proposed poses from 240 starts and 64 further moves. DFT took a few steps in 10 trials, and went on to relax 4. The search was for the whole molecule, and didn't look for its reactions, whose products may lie much lower. Starts were put in contact, so a barrier may lie between the gas and a structure here.", "known_errors": "Against 16 measured energies of NH₃ and small organic molecules on Cu, Ag, Au and Pt, r²SCAN+rVV10 failed our check. It missed them by 0.22 eV on average (31% of their mean), always binding too strongly, and changes between like cases by 0.22 eV (42%). The other methods' errors in the energies were 11% in rev-vdW-DF2, 34% in vdW-DF2 and 55% in RPBE (4 cases). Against the RPA on its own structures, on Cu, Ru, Mo and TiN, r²SCAN+rVV10 bound molecules more strongly by 0.42 eV on average (44%, in 38 cases), and atoms and radicals by 0.45 eV (12%, in 17). rev-vdW-DF2 did so by 21% and 13%. In 70 random cases, two searches that were at least as thorough as this one differed by over 0.05 eV in five (by up to 1.2 eV, or about 50%), and in a sixth only one of them found a minimum with the molecule whole. So a lower structure is missed in a few per cent or more. In 25 cases, 1.3 to 2 times the area moved the energy by 0.02 eV on average (1%), and 0.19 at most. On ten metallic faces two more held layers moved CO's and O's energies by 0.06 eV on average (2%), and by 0.13 at most.", "adsorption_energy_eV": {"r²SCAN+rVV10": -1.11, "rev-vdW-DF2": -0.85, "vdW-DF2": -0.59}, "agreement": "The 3 functionals agree on the sign. They span 0.52 eV, or 47% of r²SCAN+rVV10's value.", "log10_of_the_desorption_rate_per_s": {"about": "Only an estimate, which takes the binding energy for the barrier. Its prefactor of 1e16 per second is assumed, and could be off by two or three powers of ten. Each 0.1 eV of error in the energy is about another, and r²SCAN+rVV10 mostly binds too strongly, so the true rate is probably higher, and may lie outside the range. A reaction may come first.", "150 °C": {"r²SCAN+rVV10": 3, "range_over_the_functionals": [3, 9]}, "300 °C": {"r²SCAN+rVV10": 6, "range_over_the_functionals": [6, 11]}}, "in_r²SCAN+rVV10": {"geometry": {"about": "A bond here is a distance within 0.4 Å of the sum of two covalent radii, or 0.3 Å with H.", "binding": "2 of its N are each bonded to 1 Cu of the surface.", "bonds_to_the_surface": {"adsorbate N (which had bonds to 1 C and 1 N) to surface Cu": {"ang": [2.07], "bond_index_ICOBI": [0.17]}, "adsorbate N (which had bonds to 2 N) to surface Cu": {"ang": [2.08], "bond_index_ICOBI": [0.17]}}, "height_of_its_lowest_N_over_the_outermost_Cu_ang": 2.05, "its_most_changed_bonds_free_and_adsorbed_ang": {"N–N": [[1.288, 1.318], [1.359, 1.348]]}, "largest_move_in_the_slab_but_for_H_ang": {"Cu": 0.12}, "shortest_distance_to_its_periodic_images_ang": 4.75}, "parts_of_the_energy_eV": {"straining_the_slab": 0.11, "straining_the_adsorbate": 0.06, "between_its_periodic_images_without_the_slab": 0.0, "joining_the_two_in_those_shapes": -1.28}, "rVV10's_term_within_the_whole_eV": -0.53, "bader_charges_e": {"net_on_the_adsorbate's_atoms": -0.05, "at_its_closest_bonds_before_and_after": {"adsorbate N (which had bonds to 1 C and 1 N)": [-0.53, -0.65], "adsorbate N (which had bonds to 2 N)": [-0.05, -0.14], "surface Cu": [-0.03, 0.16]}}, "dipole_of_the_free_adsorbate_debye": 4.06, "work_function_clean_and_covered_eV": [4.93, 3.27], "d_band_centre_of_the_clean_site_from_the_fermi_level_eV": {"Cu": -2.61}, "structure": {"about": "In Å, from the slab's nearest atom, with z along the outward normal.", "cell_ang": [[10.07, 0.0, 0.0], [-5.035, 8.721, 0.0], [0.0, 0.0, 27.0]], "adsorbate": ["C 3.07 0.60 3.91", "C 2.97 1.91 4.43", "C 1.89 2.73 4.16", "C 0.91 2.20 3.33", "N -0.24 2.69 2.80", "N -0.78 1.81 1.94", "N -0.05 0.71 1.94", "C 1.01 0.90 2.80", "C 2.09 0.08 3.09", "H 3.95 0.01 4.13", "H 3.78 2.28 5.05", "H 1.83 3.74 4.55", "H -0.58 3.65 2.76", "H 2.17 -0.91 2.65"], "nearest_atoms_of_the_slab": ["Cu 0.00 0.00 0.00", "Cu -1.29 2.26 -0.03", "Cu 1.29 2.25 -0.20", "Cu 2.53 0.03 -0.13", "Cu -0.01 4.43 -0.14", "Cu 1.26 -2.16 -0.12", "Cu -2.57 0.02 -0.14", "Cu 3.77 -2.14 -0.10", "Cu -2.54 4.42 -0.11", "Cu -3.81 2.22 -0.12", "Cu -1.29 -2.16 -0.12"]}}, "as_the_other_functionals_relaxed_it": {"rev-vdW-DF2": {"lattice_longer_by_percent": 1.3, "bond_from_its_N_to_Cu_ang": 2.08}, "vdW-DF2": {"lattice_longer_by_percent": 5.4, "binding": "No atom of it is within bonding distance of the surface, and it has no ordinary hydrogen bond.", "distance_from_its_N_to_Cu_ang": 3.34}}, "orbital_levels_from_the_vacuum_eV": {"about": "An empty level within 1.2 eV of the vacuum is left out.", "r²SCAN+rVV10": {"free_adsorbate": {"highest_filled": -6.32, "lowest_empty": -2.14}}}, "runs_below": "They are those on the slab with its adsorbate, and any that ran out of memory. The references' had like inputs, and are left out with their warnings. The first steps were stopped after six on purpose, which the DFT code can call a failure.", "run_times": ["relaxations with a learned potential, and not DFT (78 atoms): 26 s on one shared H100.", "search for poses with the learned potential PET-MAD-S 1.6.0 and D3 (78 atoms): 1,542 s on 16 vCPUs (AMD EPYC).", "r²SCAN+rVV10 first steps from several poses in the DFT code, 3 runs (78 atoms): 491 to 892 s each on 8 vCPUs (AMD EPYC).", "r²SCAN+rVV10 relaxation, 4 runs (78 atoms): 496 to 856 s each on 8 vCPUs (AMD EPYC).", "r²SCAN+rVV10 single point (78 atoms): 557 s on 16 vCPUs (AMD EPYC).", "rev-vdW-DF2 relaxation (78 atoms): 682 s on 8 vCPUs (AMD EPYC).", "rev-vdW-DF2 single point (78 atoms): 84 s on 16 vCPUs (AMD EPYC).", "vdW-DF2 relaxation (78 atoms): 868 s on 8 vCPUs (AMD EPYC).", "vdW-DF2 single point (78 atoms): 118 s on 16 vCPUs (AMD EPYC)."]}